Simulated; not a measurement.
{"formula": "Cu(AsF6)2", "space_group": "P-1", "property": "Bader charges", "method": {"name": "r²SCAN+U+rVV10 (U = 3 eV on Cu), with Bader's analysis of the density", "program": "our DFT code", "known_error": "In our tests on over 100 crystals, our DFT code's and VASP's mean charges of an element differed by 0.01 e in the median, and by about 0.3 e at most, in perchlorates, where our DFT code's match a calculation with all the electrons."}, "notes": ["A Bader charge is not an oxidation state: in a salt it's usually smaller, and in an alloy it also counts how the atoms share the space.", "Our own script averages the atoms' charges, and gives any maximum of the density on a bond between two like atoms of a non-metal or metalloid to those atoms.", "The remaining notes are on the crystal's structure and ground state.", "In our tests on five chlorides and bromides, the gap in r²SCAN with a U was up to 1.5 eV too narrow. We have tested no fluoride, whose gap may be several eV too narrow.", "r²SCAN+U+rVV10 can choose the wrong magnetic order, or give one to a crystal that really has none."], "caution": "The crystal's structure or ground state is in some doubt; see the notes after the results.", "values": {"mean_charges_e": {"Cu": 1.53, "As": 3.26, "F": -0.67}, "mean_basin_volumes_Å3": {"Cu": 8.8, "As": 5.1, "F": 13.0}}, "structure": {"cell": {"a": 4.791, "b": 5.089, "c": 8.314, "alpha": 74.7, "beta": 89.18, "gamma": 64.36}, "sites": [["Cu", "1a", 0, 0, 0], ["As", "2i", 0.2341, 0.5079, 0.7373], ["F", "2i", 0.1572, 0.2773, 0.2796], ["F", "2i", 0.1998, 0.2576, 0.9379], ["F", "2i", 0.207, 0.265, 0.6401], ["F", "2i", 0.2775, 0.7198, 0.8699], ["F", "2i", 0.2942, 0.7353, 0.5674], ["F", "2i", 0.3632, 0.7236, 0.2072]], "relaxed_in": "r²SCAN+U+rVV10 (U = 3 eV on Cu)", "starting_structure": "a guess, made by putting other elements into another crystal's structure, and relaxing or resizing it with learned potentials"}, "ground_state": {"method": "r²SCAN+U+rVV10", "program": "our DFT code", "energy_above_hull_meV_per_atom": 0, "magnetic_order": "antiferromagnetic", "kind_of_order_is_decided_in_this_method": false}, "notes_on_the_results": {"notes": ["The remaining notes are on the crystal's structure and ground state.", "The magnetic order is undecided, since the lowest states are too close to rank with confidence.", "The gap depends on the order: in r²SCAN+U+rVV10 and on the same k-points, another state, with a net moment of 1.0 μB per formula unit, has a gap that is 0.16 eV narrower."]}, "run_times": {"this_property": ["Our DFT code, r²SCAN+U+rVV10 single point with Bader charges (30 atoms, 128 k-points, spin-polarised): 2.1 min on 16 vCPUs (AMD EPYC)."]}}